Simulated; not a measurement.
{"formula": "V2TeSe3", "space_group": "P-6m2", "property": "relaxed structure and formation energy", "method": {"name": "r²SCAN+rVV10", "program": "dft", "known_error": "On layered crystals in our tests, it missed measured formation enthalpies by 0.08 eV per atom and volumes by 1.9% on average. Its competing phases and elements may have used any of our builds. Put on one zero, their energies agreed within 0.13 meV per atom in nine of ten, but about one magnetic run in fifty ended in another state."}, "notes": ["A learned potential took the relaxation's first steps, and DFT finished it. No distortion of lower symmetry was looked for, except any that an order of spins or orbitals brings, so the crystal may be unstable against one.", "The values with spin–orbit coupling rest on a further run, with no atom moved and the spins started along c. All the others leave it out.", "The hull is built from a list of measured and predicted phases of these elements, in the same method. Most of those were relaxed by a learned potential and then loosely by DFT, which in a few left the potential's cell as it was.", "In our tests the cohesive energies of 22 transition metals missed by 0.4 eV per atom on average, and a compound carries its elements' errors in proportion.", "The states at the Fermi level are averaged over about 0.1 eV.", "A label such as V1 counts that element's sites, in the structure's order.", "The formation energy is relative to bcc V, trigonal Te and trigonal Se.", "Without a U, r²SCAN+rVV10 can turn an insulating sulfide or selenide with moments into a metal, as r²SCAN did GaV₄S₈ in our tests, though most such metals had no gap in HSE06 either.", "r²SCAN+rVV10 can give a metal moments that are too large, or that the real one lacks, and can choose the wrong order."], "caution": "Some of these results are doubtful; see the notes after them.", "values": {"formation_energy_eV_per_atom": -0.717, "energy_above_hull_meV_per_atom": 126, "cohesive_energy_eV_per_atom": 4.13, "band_gap_eV": 0.0, "states_at_fermi_level_per_eV_per_atom": 0.11, "unenhanced_sommerfeld_coefficient_mJ_per_K2_per_mol_of_atoms": 0.26, "density_g_per_cm3": 5.9, "volume_Å3_per_atom": 21.87, "magnetic_order": "ferrimagnetic", "kind_of_order_is_decided_in_this_method": false, "net_moment_μB_per_formula_unit": 0.01, "formation_energy_with_spin_orbit_eV_per_atom": -0.715, "band_gap_with_spin_orbit_eV": 0.0, "states_at_fermi_level_with_spin_orbit_per_eV_per_atom": 0.11, "dimensions_of_bonding": 2, "is_polar": false, "nearest_neighbours_Å": {"V–Se": 2.51, "V–Te": 2.67}, "neighbours": {"V1 and V3": "6 Se at 2.51 Å [VSe₆ trigonal prism]", "V2": "6 Te at 2.67 Å [VTe₆ trigonal prism]", "Te": "3 V at 2.67 Å", "Se1, Se2 and Se3": "3 V at 2.51 Å"}, "shortest_distances_of_other_pairs_Å": {"V–V": 3.4}, "lowest_mixture_of_other_formulas": [{"formula": "V5Se8", "space_group": "C2/m", "share_of_atoms": 0.542, "formation_energy_eV_per_atom": -0.987, "structure_is_from": "the Materials Project"}, {"formula": "V3Se4", "space_group": "C2/m", "share_of_atoms": 0.292, "formation_energy_eV_per_atom": -1.055, "structure_is_from": "the Materials Project"}, {"formula": "Te", "share_of_atoms": 0.167}], "energy_above_that_mixture_meV_per_atom": 126}, "structure": {"cell": {"a": 3.4, "c": 26.221}, "sites": [["V", "1a", 0, 0, 0], ["V", "1b", 0, 0, 0.5], ["V", "2h", "1/3", "2/3", 0.2424], ["Te", "2h", "1/3", "2/3", 0.4312], ["Se", "2g", 0, 0, 0.1827], ["Se", "2g", 0, 0, 0.3021], ["Se", "2h", "1/3", "2/3", 0.0597]], "relaxed_in": "r²SCAN+rVV10", "before_relaxation": {"source": "a calculated one from the Alexandria database", "space_group": "P-6m2", "cell": {"a": 3.393, "c": 28.203}, "sites": [["V", "1a", 0, 0, 0], ["V", "1b", 0, 0, 0.5], ["V", "2h", "1/3", "2/3", 0.2444], ["Te", "2h", "1/3", "2/3", 0.4348], ["Se", "2g", 0, 0, 0.1882], ["Se", "2g", 0, 0, 0.3008], ["Se", "2h", "1/3", "2/3", 0.0563]]}}, "notes_on_the_results": {"notes": ["Through their 6 Se, V1 and V3 each share edges with 6 V. Through its 6 Te, V2 shares edges with 6 V.", "The strongest bonds, judged by their lengths, form layers, and the shortest contact between those is Se–Se at 3.78 Å.", "Another structure of this formula, one from OQMD in space group Pm, lies 51 meV per atom below the crystal. That structure has a formation energy of −0.768 eV per atom and 21.9 Å³ per atom, and is listed with 6 atoms in its primitive cell. On its own mesh of k-points, that structure's gap is zero in r²SCAN+rVV10 (a full calculation may find another magnetic order, and a gap that differs by about 1 eV).", "The magnetic order is undecided, since the lowest states are too close to rank with confidence. Its opposed V moments are equal, as in an antiferromagnet, and it counts as ferrimagnetic only because no symmetry relates their sites.", "It has no gap, as the valence and conduction bands overlap, by at least 0.25 eV.", "With spin–orbit coupling it has no gap, as the valence and conduction bands, of both spins together, overlap by at least 0.37 eV. Without it there is none, as they overlap by at least 0.25 eV. The two overlaps come from different k-points, so a change in them needn't all be the coupling's."]}, "run_times": {"relaxation_and_ground_state": ["The learned potential PET-OMat, first guess at the structure, which DFT may not use (12 atoms): 8 s on 4 vCPUs (AMD EPYC).", "r²SCAN+rVV10 single point, 6 runs (12 atoms): from 20 s (49 k-points, spin-polarised) to 57 s (200 k-points, spin-polarised, light settings) on 4 vCPUs (Intel Xeon), summing to 3.8 min.", "r²SCAN+rVV10 single point, 13 runs (spin-polarised, light settings): from 12 s (12 atoms, 242 k-points) to 3.7 min (48 atoms, 72 k-points) on 16 vCPUs, summing to 9.8 min.", "r²SCAN+rVV10 relaxation, 6 runs (12 atoms, spin-polarised): from 15 s (242 k-points, 2 steps) to 2.0 min (242 k-points, 7 steps) on 16 vCPUs, summing to 4.6 min.", "r²SCAN+rVV10 single point with band energies, 4 runs (12 atoms, 450 k-points, spin-polarised): from 16 s (bands at 6 k-points) to 2.3 min (bands at 274 k-points) on 16 vCPUs, summing to 3.9 min.", "r²SCAN+rVV10 single point with density of states (12 atoms, 162 k-points, 1,296-point k-mesh for the density of states, spin-polarised): 39 s on 16 vCPUs (Intel Xeon).", "r²SCAN+rVV10+SOC single point with density of states (12 atoms, 162 k-points, 1,296-point k-mesh for the density of states): 2.3 min on 16 vCPUs (Intel Xeon).", "r²SCAN+rVV10+SOC single point with band energies (12 atoms, 162 k-points, bands at 13 k-points): 68 s on 16 vCPUs (Intel Xeon).", "Together these used 6.2 vCPU-hours."]}}